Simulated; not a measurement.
{"material": "amorphous SiO₂/largely crystalline HfO₂ with an oxide layer of 50% Al and 50% Mg", "family": "dipole layers between amorphous silica and largely crystalline hafnia", "design": {"dopant": "Al", "codopant": "Mg", "share": 50}, "added_cations_1e14_per_cm2": {"Al": 3.63, "Mg": 3.63}, "method": "Learned potentials made this structure. NEP89 quenched the two films, and PET-MAD relaxed them, and then, with every mass set to 25 u, melted the middle of the stack at 5000 K, held it at 3200 K for 4.5 ps, cooled it to 1400 K in 9 ps and then to 100 K, and relaxed it. r²SCAN at 500 eV (PAW, Γ point, dipole correction) then relaxed it for up to 12 steps, towards 0.12 eV/Å. Atoms tagged 0 stayed where the potentials put them, and those tagged 2 moved as one body. The undoped stacks' and crystalline oxides' values were calculated beforehand in the DFT code, with the same PAW files. A threshold shift is the vacuum step of a blank, which is the same stack with a layer of HfO₂, less this stack's.", "check_against_measurements": "This method missed its check: for six elements, differences between mean shifts were 0.32 V off, where 0.25 was allowed and predicting no change gives 0.44. That supports a large change's direction, and not its size. The other quantities are unchecked. Measured with Al alone, in other stacks: +40 mV for each 10¹⁴/cm² (Suarez-Segovia et al., IEEE Electron Device Letters), and +0.12 V for 0.56 nm of its oxide (Zheng et al., IEEE Transactions on Electron Devices, 2022).", "limits": "There is no silicon channel, gate metal or fixed charge, and the layer was put at the interface by hand. The potentials have no explicit long-range electrostatics. PET-MAD's energies favour large dipoles more than r²SCAN's do, so it probably exaggerates differences between layers. The slab's free faces can set its gap. The melt's height is fixed by an assumed volume for each oxide, which the added thickness mostly repeats.", "note": "This is one small glass. Its step scatters from glass to glass by 0.6 to 1.2 V, depending on the layer, so only the mean of many is a prediction. A state's shares are as the DFT code divides it among the atoms, and another division would give other shares.", "zero_of_the_shifts": "The blank only adds HfO₂ to HfO₂, which should shift nothing, yet its vacuum step lies 0.26 ± 0.05 V from that of the stack with no layer, for an unknown cause. So the zero of these shifts is unsure by about that much, and those from the blank were mostly more negative than the measured ones.", "threshold_shift_of_all_cells_V": {"mean": -0.264, "standard_error": 0.083, "cells": 128, "mean_from_the_stack_with_no_layer": 0.0}, "r2SCAN": {"vacuum_step_hafnia_less_silica_eV": -0.612, "slab_gap_eV": 4.31, "highest_filled_state_shares": {"O": 0.95, "Si": 0.0, "Hf": 0.04, "Mg": 0.0, "Al": 0.0}, "lowest_empty_state_shares": {"O": 0.39, "Si": 0.0, "Hf": 0.61, "Mg": 0.0, "Al": 0.0}, "threshold_shift_V": -1.21, "largest_force_left_eV_per_angstrom": 0.085, "dopants": {"Al": {"effective_coordination_number": 4.12, "oxygen_bond_angstrom": 1.78, "share_of_its_oxygens_on_Si": 0.5, "share_of_its_oxygens_on_Hf": 0.5}, "Mg": {"effective_coordination_number": 3.97, "oxygen_bond_angstrom": 2.021, "share_of_its_oxygens_on_Si": 0.53, "share_of_its_oxygens_on_Hf": 0.53}}, "Si_O_Si_bridges": 42, "oxygens_on_one_Si": 13, "O_O_bonds": 0}, "structure_from_the_learned_potentials": {"cell_angstrom": [10.5, 10.5, 28.0], "elements": "O O Si O O O O O O Si Si Si Si O O Si O Si O O O Si Si O O Si O O Si O O O O Si O Si Si O O Si O O O O O O O O Si O O O Si O O O O Si Si Si Si O Si Si O O O O O Si O O Hf O O Hf O Hf Hf O O O Hf Hf O O Hf O Hf O Hf O O O Hf O Hf O O O O O Hf O O O O O O O O O O O O O O O O Hf O O Hf Hf O O O Hf O O Hf Hf O O O Hf O O Hf Hf O Hf Hf Hf Mg O O O Al O Mg O Mg O Al Al O O O Mg O Al", "tags": "110010010100100011101110111010101001111001101001011001010110000100111010212121212121211122222212111112212222111211112111111211222211222212212122111111111111111111", "positions_angstrom": [[2.242, 6.341, 13.09], [4.438, 8.626, 9.753], [0.344, 5.976, 6.031], [9.718, 9.804, 5.22], [4.663, 2.834, 10.474], [4.152, 6.838, 7.718], [7.251, 0.693, 5.104], [9.553, 4.414, 10.488], [0.529, 8.757, 7.339], [4.526, 1.625, 11.561], [0.458, 9.596, 8.711], [3.5, 6.407, 6.291], [9.372, 1.088, 12.483], [6.832, 5.11, 6.581], [0.654, 3.058, 7.763], [5.507, 4.121, 6.45], [6.767, 10.315, 9.59], [10.17, 8.907, 10.854], [7.847, 5.847, 8.884], [6.113, 8.684, 7.724], [1.497, 2.195, 10.215], [5.611, 3.74, 9.531], [6.899, 6.286, 10.131], [4.323, 5.068, 5.834], [0.363, 1.762, 12.624], [1.64, 2.433, 11.819], [8.261, 0.697, 13.586], [5.189, 3.599, 7.958], [0.447, 2.074, 9.019], [5.562, 2.706, 5.578], [6.659, 7.838, 10.232], [8.28, 10.356, 7.308], [5.764, 6.83, 13.181], [6.818, 10.139, 7.991], [4.544, 0.043, 5.188], [1.36, 4.999, 13.224], [2.384, 7.789, 13.807], [4.548, 0.152, 10.902], [1.275, 9.252, 10.166], [5.759, 1.071, 5.741], [3.595, 9.379, 7.338], [6.365, 9.449, 12.109], [7.145, 3.258, 9.79], [9.48, 6.137, 6.961], [1.701, 4.227, 14.57], [8.721, 3.647, 7.312], [3.735, 7.748, 5.329], [9.534, 9.177, 9.39], [0.486, 8.895, 5.704], [9.432, 2.011, 9.556], [7.74, 5.961, 11.57], [1.92, 6.02, 6.509], [4.563, 8.34, 8.142], [0.931, 5.278, 17.123], [1.916, 9.595, 5.26], [5.748, 1.728, 12.653], [0.292, 7.362, 5.135], [5.893, 9.321, 10.571], [7.288, 6.365, 13.214], [8.717, 0.44, 5.836], [3.476, 9.358, 5.71], [0.119, 4.393, 5.553], [10.071, 3.192, 6.547], [8.629, 3.118, 10.395], [9.642, 1.796, 5.834], [0.574, 0.648, 8.335], [3.035, 1.71, 12.243], [1.782, 4.013, 11.994], [7.508, 4.893, 13.868], [8.234, 5.179, 7.448], [8.462, 2.379, 11.87], [5.866, 0.78, 7.337], [6.56, 5.881, 21.369], [5.6, 5.299, 10.05], [4.811, 6.995, 21.078], [9.716, 8.469, 14.744], [6.558, 4.508, 22.841], [4.748, 4.429, 18.677], [1.312, 3.218, 22.469], [6.342, 7.608, 15.802], [3.061, 4.509, 22.84], [5.724, 10.104, 14.649], [8.311, 8.468, 22.465], [3.119, 1.712, 17.676], [1.313, 9.723, 20.882], [0.951, 8.514, 13.829], [8.386, 4.196, 18.852], [10.036, 5.633, 19.22], [3.059, 5.881, 21.367], [3.06, 9.758, 22.841], [10.061, 0.635, 21.365], [10.06, 4.511, 22.842], [3.061, 2.068, 22.896], [6.561, 7.318, 22.894], [1.516, 9.472, 18.716], [1.312, 4.472, 20.885], [8.174, 9.698, 18.729], [6.603, 5.571, 19.287], [3.237, 7.669, 15.224], [6.544, 0.407, 19.305], [6.374, 8.458, 18.615], [8.309, 4.473, 20.886], [8.311, 3.217, 22.469], [9.943, 6.98, 15.845], [10.061, 2.07, 22.893], [3.06, 7.317, 22.892], [4.811, 1.746, 21.079], [10.061, 7.32, 22.893], [9.796, 2.998, 15.82], [3.348, 8.509, 18.374], [6.732, 3.124, 18.462], [8.309, 9.722, 20.881], [8.219, 5.294, 17.154], [1.556, 0.316, 17.235], [4.864, 5.936, 17.397], [2.946, 5.583, 19.153], [8.31, 6.997, 21.078], [3.021, 3.084, 19.127], [9.985, 2.988, 18.68], [6.353, 1.804, 16.996], [3.105, 0.414, 19.303], [8.138, 0.752, 17.347], [10.148, 1.23, 16.96], [6.56, 0.632, 21.368], [1.522, 2.787, 17.054], [4.591, 3.026, 17.128], [10.06, 9.761, 22.835], [1.312, 8.468, 22.465], [4.81, 9.719, 20.884], [1.312, 1.749, 21.078], [6.77, 6.807, 17.519], [1.274, 4.171, 18.812], [4.812, 4.47, 20.883], [6.561, 2.068, 22.895], [6.561, 9.759, 22.84], [4.811, 8.465, 22.467], [10.288, 5.313, 13.064], [8.31, 1.748, 21.077], [3.06, 0.632, 21.369], [5.1, 8.257, 14.428], [1.31, 6.998, 21.076], [4.845, 9.701, 18.798], [10.06, 5.883, 21.369], [4.812, 3.217, 22.467], [8.252, 4.198, 15.54], [8.686, 7.865, 18.007], [4.764, 0.463, 17.212], [0.975, 7.781, 17.968], [10.117, 6.706, 17.596], [10.134, 7.403, 11.273], [3.092, 9.328, 11.105], [6.946, 2.69, 15.379], [2.899, 6.847, 17.426], [10.086, 0.01, 19.008], [0.786, 3.941, 15.954], [9.582, 5.785, 11.569], [9.906, 10.192, 15.755], [9.725, 10.12, 11.817], [3.432, 8.654, 12.896], [7.031, 3.005, 13.444], [8.301, 7.553, 13.603], [6.566, 0.205, 13.291]]}, "structure_after_r2SCAN": {"cell_angstrom": [10.5, 10.5, 28.0], "elements": "O O Si O O O O O O Si Si Si Si O O Si O Si O O O Si Si O O Si O O Si O O O O Si O Si Si O O Si O O O O O O O O Si O O O Si O O O O Si Si Si Si O Si Si O O O O O Si O O Hf O O Hf O Hf Hf O O O Hf Hf O O Hf O Hf O Hf O O O Hf O Hf O O O O O Hf O O O O O O O O O O O O O O O O Hf O O Hf Hf O O O Hf O O Hf Hf O O O Hf O O Hf Hf O Hf Hf Hf Mg O O O Al O Mg O Mg O Al Al O O O Mg O Al", "tags": "110010010100100011101110111010101001111001101001011001010110000100111010212121212121211122222212111112212222111211112111111211222211222212212122111111111111111111", "positions_angstrom": [[2.143, 6.202, 13.253], [4.424, 8.572, 9.75], [0.344, 5.976, 6.031], [9.718, 9.804, 5.22], [4.657, 2.751, 10.483], [4.152, 6.838, 7.718], [7.251, 0.693, 5.104], [9.527, 4.365, 10.482], [0.529, 8.757, 7.339], [4.489, 1.539, 11.569], [0.458, 9.596, 8.711], [3.5, 6.407, 6.291], [9.302, 1.016, 12.489], [6.832, 5.11, 6.581], [0.654, 3.058, 7.763], [5.507, 4.121, 6.45], [6.753, 10.285, 9.592], [10.111, 8.867, 10.84], [7.831, 5.812, 8.896], [6.113, 8.684, 7.724], [1.413, 2.213, 10.255], [5.586, 3.69, 9.541], [6.86, 6.227, 10.144], [4.323, 5.068, 5.834], [0.312, 1.64, 12.655], [1.58, 2.348, 11.87], [8.15, 0.727, 13.597], [5.189, 3.599, 7.958], [0.417, 2.074, 9.018], [5.562, 2.706, 5.578], [6.639, 7.781, 10.22], [8.28, 10.356, 7.308], [5.655, 6.662, 13.191], [6.818, 10.139, 7.991], [4.544, 0.043, 5.188], [1.217, 4.891, 13.36], [2.272, 7.693, 13.885], [4.525, 0.07, 10.9], [1.238, 9.223, 10.18], [5.759, 1.071, 5.741], [3.595, 9.379, 7.338], [6.365, 9.373, 12.096], [7.119, 3.218, 9.775], [9.48, 6.137, 6.961], [1.402, 4.118, 14.737], [8.721, 3.647, 7.312], [3.735, 7.748, 5.329], [9.517, 9.185, 9.369], [0.486, 8.895, 5.704], [9.383, 1.99, 9.481], [7.67, 5.859, 11.594], [1.92, 6.02, 6.509], [4.563, 8.34, 8.142], [0.578, 5.028, 17.324], [1.916, 9.595, 5.26], [5.665, 1.59, 12.71], [0.292, 7.362, 5.135], [5.882, 9.272, 10.566], [7.174, 6.173, 13.249], [8.717, 0.44, 5.836], [3.476, 9.358, 5.71], [0.119, 4.393, 5.553], [10.071, 3.192, 6.547], [8.601, 3.069, 10.375], [9.642, 1.796, 5.834], [0.574, 0.648, 8.335], [2.982, 1.597, 12.217], [1.733, 3.9, 12.169], [7.39, 4.697, 13.91], [8.234, 5.179, 7.448], [8.447, 2.293, 11.82], [5.866, 0.78, 7.337], [6.185, 5.566, 21.559], [5.559, 5.247, 10.055], [4.436, 6.68, 21.268], [9.544, 8.236, 14.879], [6.184, 4.193, 23.031], [4.404, 4.148, 18.852], [0.938, 2.903, 22.659], [6.117, 7.244, 15.903], [2.687, 4.194, 23.03], [5.719, 9.876, 14.701], [7.936, 8.153, 22.655], [2.759, 1.449, 17.838], [0.939, 9.408, 21.072], [0.807, 8.349, 14.005], [8.034, 3.926, 19.039], [9.675, 5.335, 19.414], [2.685, 5.566, 21.556], [2.685, 9.443, 23.031], [9.686, 0.32, 21.555], [9.686, 4.196, 23.032], [2.686, 1.753, 23.085], [6.186, 7.003, 23.084], [1.128, 9.222, 18.914], [0.937, 4.157, 21.075], [7.805, 9.446, 18.905], [6.244, 5.284, 19.46], [3.157, 7.615, 15.268], [6.18, 0.125, 19.501], [5.986, 8.234, 18.677], [7.934, 4.158, 21.076], [7.936, 2.902, 22.658], [9.658, 6.785, 16.039], [9.686, 1.754, 23.083], [2.685, 7.002, 23.081], [4.436, 1.431, 21.268], [9.686, 7.006, 23.083], [9.488, 2.793, 15.932], [2.973, 8.262, 18.588], [6.395, 2.859, 18.585], [7.934, 9.407, 21.071], [7.926, 5.069, 17.352], [1.158, 0.082, 17.432], [4.492, 5.685, 17.61], [2.578, 5.29, 19.362], [7.935, 6.682, 21.267], [2.664, 2.8, 19.296], [9.618, 2.701, 18.813], [6.006, 1.58, 17.092], [2.735, 0.155, 19.475], [7.78, 0.517, 17.511], [9.781, 1.007, 17.093], [6.186, 0.317, 21.558], [1.199, 2.562, 17.189], [4.239, 2.773, 17.292], [9.685, 9.446, 23.024], [0.937, 8.153, 22.655], [4.436, 9.404, 21.074], [0.937, 1.434, 21.268], [6.418, 6.546, 17.694], [0.91, 3.885, 18.991], [4.437, 4.155, 21.073], [6.187, 1.753, 23.084], [6.186, 9.444, 23.03], [4.436, 8.15, 22.657], [10.178, 5.252, 13.069], [7.936, 1.434, 21.267], [2.686, 0.317, 21.559], [5.013, 8.044, 14.506], [0.936, 6.683, 21.266], [4.475, 9.465, 18.974], [9.685, 5.568, 21.559], [4.437, 2.902, 22.657], [7.948, 4.041, 15.703], [8.316, 7.59, 18.234], [4.423, 0.213, 17.363], [0.599, 7.507, 18.226], [9.738, 6.444, 17.794], [10.056, 7.355, 11.243], [3.064, 9.231, 11.128], [6.658, 2.516, 15.516], [2.524, 6.561, 17.775], [9.707, -0.268, 19.209], [0.48, 3.736, 16.098], [9.519, 5.736, 11.567], [9.544, 9.971, 15.867], [9.626, 10.039, 11.839], [3.284, 8.53, 12.912], [7.001, 2.769, 13.562], [8.157, 7.376, 13.681], [6.494, 0.058, 13.337]]}, "run_times": ["melt and quench of 2 cells with the learned potential PET-MAD, 64 runs (162 atoms): 2,383 to 5,736 s each on 4 vCPUs (AMD EPYC, Intel Xeon).", "r²SCAN relaxation, 128 runs (162 atoms): 90 to 1,083 s each on 16 vCPUs (AMD EPYC, Intel Xeon).", "HSE06 single point, 4 runs (162 atoms): 473 to 665 s each on 16 vCPUs (AMD EPYC, Intel Xeon)."]}